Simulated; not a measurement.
{"formula": "Tl2PuO2F4", "space_group": "C2/m", "property": "Bader charges", "method": {"name": "r²SCAN+U (U = 1 eV on Pu), with Bader's analysis of the density", "program": "our DFT code", "known_error": "In our tests on over 100 crystals, our DFT code's and VASP's mean charges of an element differed by 0.01 e in the median, and by about 0.3 e at most, in perchlorates, where our DFT code's match a calculation with all the electrons."}, "notes": ["A Bader charge is not an oxidation state: in a salt it's usually smaller, and in an alloy it also counts how the atoms share the space.", "Our own script averages the atoms' charges, and gives any maximum of the density on a bond between two like atoms of a non-metal or metalloid to those atoms.", "The values leave out spin–orbit coupling.", "The remaining notes are on the crystal's structure and ground state.", "r²SCAN+U can choose the wrong magnetic order, or give one to a crystal that really has none."], "caution": "The crystal's structure or ground state is in some doubt; see the notes after the results.", "structure": {"cell": {"a": 10.446, "b": 6.414, "c": 4.781, "beta": 90.68}, "sites": [["Tl", "4i", 0.3457, 0, 0.6755], ["Pu", "2a", 0, 0, 0], ["O", "4i", 0.1332, 0, 0.2299], ["F", "8j", 0.0859, 0.2592, 0.7602]], "relaxed_in": "r²SCAN+U (U = 1 eV on Pu)", "starting_structure": "a calculated one from the Alexandria database"}, "values": {"mean_charges_e": {"Tl": 0.9, "Pu": 2.85, "O": -0.82, "F": -0.75}, "mean_basin_volumes_Å3": {"Tl": 27.8, "Pu": 14.3, "O": 15.5, "F": 14.8}}, "ground_state": {"method": "r²SCAN+U", "program": "our DFT code", "energy_above_hull_meV_per_atom": 88, "magnetic_order": "ferromagnetic", "kind_of_order_is_decided_in_this_method": false}, "notes_on_the_results": {"notes": ["The remaining notes are on the crystal's structure and ground state.", "The ground state's moments on plutonium are the spins alone, without the orbital moments that spin–orbit coupling brings. The real moments on plutonium, and their order, may be quite different, or they may vanish.", "The magnetic order is undecided, since the lowest states are too close to rank with confidence."]}, "run_times": {"this_property": ["Our DFT code, r²SCAN+U single point with Bader charges (9 atoms, 252 k-points, spin-polarised): 24 s on 16 vCPUs (Intel Xeon)."]}}